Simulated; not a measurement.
{"formula": "GaBr3", "space_group": "P2_1/c", "property": "relaxed structure and ground state", "method": {"name": "PBE", "program": "dft", "in_general": "The crystal is relaxed with density functional theory in a plane-wave PAW code, using PBE, a GGA functional, with spin. DFT starts from a learned potential's guess (PET-MAD or PET-OMat) where that lies near the starting structure, and from the starting structure too where the guess goes far. A few collinear magnetic orders are tried wherever a moment survives, and the relaxation keeps the starting symmetry unless such an order lowers it. All this is at 0 K, for perfectly ordered crystals, without zero-point energy, spin–orbit coupling, a Hubbard U or long-range dispersion forces."}, "caution": "Some of these results are doubtful; see the notes after them.", "structure": {"cell": {"a": 9.569, "b": 6.478, "c": 12.021, "beta": 108.66}, "sites": [["Ga", "4e", 0.1898, 0.0103, 0.0481], ["Br", "4e", 0.0053, 0.7013, 0.3972], ["Br", "4e", 0.3059, 0.2702, 0.4568], ["Br", "4e", 0.3194, 0.6958, 0.7009]], "relaxed_in": "PBE", "starting_structure": "a measured one from the Crystallography Open Database", "before_relaxation": {"space_group": "P2_1/c", "cell": {"a": 8.874, "b": 5.637, "c": 11.006, "beta": 107.81}, "sites": [["Ga", "4e", 0.2005, 0.0022, 0.0496], ["Br", "4e", 0.0014, 0.7233, 0.385], ["Br", "4e", 0.3276, 0.2485, 0.4531], ["Br", "4e", 0.3297, 0.7439, 0.7096]]}}, "values": {"volume_Å3_per_atom": 44.13, "density_g_per_cm3": 2.91, "formation_energy_eV_per_atom": -0.836, "band_gap_eV": 3.41, "least_direct_gap_eV": 3.41, "magnetic_order": "none"}, "measured": ["Measured at an unlisted temperature: a = 8.874 Å, b = 5.637 Å, c = 11.006 Å and β = 107.81° (Zeitschrift für Kristallographie 219, 88, 2004; COD 8103998). The relaxed volume is 34.7% larger. In the measured cell, the relaxed fractional coordinates put every atom within 0.30 Å of its measured place."], "notes_on_the_results": {"notes": ["Relaxed GaBr₃: space group P2_1/c, 16 atoms in the primitive cell, 44.13 Å³ per atom, 2.91 g/cm³", "Neighbours: Ga has 4 Br (2 at 2.29 and 2 at 2.50 Å) [GaBr₄ tetrahedron, angles 93 to 122°]. Br1 has 2 Ga at 2.50 Å (87° apart). Br2 has 1 Ga at 2.29 Å. Br3 has 1 Ga at 2.29 Å. The shortest Ga–Ga distance is 3.44 Å.", "The strongest bonds, judged by their lengths, form separate Ga₂Br₆ groups, and the shortest contact between those is Br–Br at 4.34 Å.", "Formation energy: −0.836 eV per atom, from α-Ga (space group Cmce) and solid Br₂ (space group Cmce).", "Magnetism: no moments survive from a start with parallel spins.", "Band gap (PBE): 3.41 eV, direct, at Γ. The valence bands are as high at the zone-boundary point k = (0.5, 0.5, 0), to within 0.01 eV. Here k is in the reciprocal axes of the conventional cell."], "on_the_method": {"caveats": ["Its layers, chains or molecules are all but unbound in this functional, so its volume probably depends on where the relaxation stopped."]}}, "run_times": {"this_calculation": ["PBE single point (16 atoms, 24 k-points, spin-polarised): 12 s on 4 vCPUs (AMD EPYC).", "PBE relaxation, 2 runs (16 atoms): 9 s (18 k-points, 2 steps) and 29 s (24 k-points, 11 steps) on 4 vCPUs (AMD EPYC).", "PBE relaxation (16 atoms, 48 k-points, 2 steps): 12 s on 16 vCPUs (Intel Xeon).", "PBE single point with band energies (16 atoms, 18 k-points, bands at 44 k-points): 7 s on 16 vCPUs (AMD EPYC).", "PBE single point with band energies (16 atoms, 18 k-points, bands at 20 k-points): 11 s on 4 vCPUs (AMD EPYC).", "Together these used 9.1 vCPU-minutes."]}}